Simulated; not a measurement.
{"formula": "CrGeMoO6", "space_group": "P4_2nm", "property": "magnetic ground state among collinear orders", "method": {"name": "r²SCAN+U (U = 1 eV on Cr and 2.7 eV on Mo)", "program": "dft", "known_error": "On oxides and halides with a U in our tests, it told rightly whether a magnet has a net moment or is an antiferromagnet in 158 of 184, missed measured ordered moments by 0.3 μB on average, and gave an order to 10 of 11 that really have none. Its competing phases and elements may have used one too. Put on one zero, their energies agreed within 0.13 meV per atom in nine of ten, but about one magnetic run in fifty ended in another state."}, "notes": ["The moments are spins alone, and a site's is that within a sphere whose radius is about 0.4 of its atom's shortest bond. That holds only a third to three quarters of a 4d or 5d ion's spin.", "A label such as O2 counts that element's sites, in the structure's order.", "The gap in r²SCAN+U may be too narrow, but a U on Mo or W can also open a gap in a crystal that is really a metal."], "caution": "Some of these results are doubtful; see the notes after them.", "values": {"magnetic_order": "antiferromagnetic", "kind_of_order_is_decided_in_this_method": true, "net_moment_μB_per_formula_unit": 0.0, "site_moments_μB": {"Cr": [2.39, -2.39], "Mo": [0.61, -0.61], "O2": [0.03, -0.03]}, "list_of_orders": [{"order": "the ground state's order (spins opposed in all of the Cr–Mo pairs at 3.02 Å, none at 3.51 Å and none of the Cr–Cr pairs at 4.50 Å)", "energy_meV_per_magnetic_atom": -5.3}, {"order": "spins opposed in half of the Cr–Mo pairs at 3.02 Å, none at 3.51 Å and none of the Cr–Cr pairs at 4.50 Å", "energy_meV_per_magnetic_atom": -2.8}, {"order": "parallel spins", "energy_meV_per_magnetic_atom": 0}, {"order": "Cr opposed to Mo (spins opposed in all of the Cr–Mo pairs at 3.02 Å, all at 3.51 Å and none of the Cr–Cr pairs at 4.50 Å)", "energy_meV_per_magnetic_atom": 22}]}, "structure": {"cell": {"a": 4.508, "c": 8.976}, "sites": [["Cr", "2a", 0, 0, 0], ["Ge", "2a", 0, 0, 0.335], ["Mo", "2a", 0, 0, 0.668], ["O", "4c", 0.1919, 0.1919, 0.4967], ["O", "4c", 0.1952, 0.1952, 0.1745], ["O", "4c", 0.2041, 0.2041, 0.8355]], "relaxed_in": "r²SCAN+U (U = 1 eV on Cr and 2.7 eV on Mo)", "starting_structure": "a calculated one from the Alexandria database"}, "ground_state": {"method": "r²SCAN+U", "program": "dft", "energy_above_hull_meV_per_atom": 3}, "notes_on_the_results": {"notes": ["By their coarse meshes of k-points, the list's energies can be several meV off.", "Spins are opposed in all of the Cr–Mo pairs at 2.98 Å and in none at 3.53 Å. The spins form (001) layers 1.5 to 3.0 Å apart, two up and two down.", "This is the lowest state found from 15 collinear starts. The list's distances and energies, per Cr or Mo atom, are from rougher runs with fewer k-points, on the structure relaxed from parallel spins. With the two compared states relaxed and with the full k-points, this state lies 9.5 meV per Cr or Mo atom below parallel spins. The list leaves out further states, from +3.7 up.", "The electrons with a U may settle in several states, and this is the lowest that a search found in this cell."]}}